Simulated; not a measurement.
{"formula": "BeCdGe2As4", "space_group": "I-4", "property": "Pockels effect", "method": {"name": "r²SCAN perturbation theory for χ⁽²⁾, the Raman tensors, the Born charges and the vibrations at Γ, in a clamped cell at 0 K and at low optical frequency", "program": "The DFT code, with our own scripts for combining those by Veithen, Gonze and Ghosez's formula", "known_error": "In our tests on three crystals whose gaps in r²SCAN are under 1.5 eV, CdSe's r was 0.9 times the measured one, GaAs's 1.4 times, and CuCl's had the wrong sign."}, "notes": ["r is in Voigt's notation, with x, y and z along a, b and c. Symmetry gives the entries that aren't listed, and all change sign in the inverted crystal.", "Each largest value is over all polarisations of the light and directions of the field. The field's sense, which isn't given, is the one that makes r positive, and its parts' signs follow that.", "A field E changes the refractive index n by −n³rE/2."], "structure": {"cell": {"a": 5.66, "c": 11.203}, "sites": [["Be", "2a", 0, 0, 0], ["Cd", "2c", 0, 0.5, 0.25], ["Ge", "2b", 0, 0, 0.5], ["Ge", "2d", 0, 0.5, 0.75], ["As", "8g", 0.2254, 0.2497, 0.8849]], "relaxed_in": "r²SCAN", "starting_structure": "a calculated one from the Open Quantum Materials Database"}, "values": {"largest_r_pm_per_V": 3.52, "largest_n3r_pm_per_V": 166, "largest_n3r_over_the_permittivity_along_the_field_pm_per_V": 11.2, "of_the_largest_r": {"light_polarised": "at θ = 54° from z and φ = 38° from x", "field": "at θ = 57° from z and φ = 38° from x", "electrons_part_pm_per_V": 4.42, "ions_part_pm_per_V": -0.9, "clamped_permittivity_along_the_field": 14.7, "vibrations_that_give_most": [{"frequency_cm-1": 440, "part_pm_per_V": -0.44, "kinetic_energy": "93% on Be"}, {"frequency_cm-1": 265, "part_pm_per_V": -0.3, "kinetic_energy": "54% on Ge and 44% on As"}]}, "r_pm_per_V": {"r41": 2.99, "r63": 2.89, "r51": 0.78, "r13": 0.73}, "electrons_parts_pm_per_V": {"r41": 3.71, "r63": 3.85, "r51": 0.78, "r13": 0.8}, "ions_parts_pm_per_V": {"r41": -0.73, "r63": -0.96, "r51": 0.0, "r13": -0.07}, "refractive_indices_for_light_polarised": {"across c": 3.585, "along c": 3.65}}, "ground_state": {"method": "r²SCAN", "program": "dft", "energy_above_hull_meV_per_atom": 39, "magnetic_order": "none"}, "notes_on_the_results": {"notes": ["The electrons' response keeps r²SCAN's own gap, which is about 0.6 eV on its k-mesh, though a mesh can miss the band edges. The cell is clamped, as above its acoustic resonances, so the part that a piezoelectric strain adds is left out.", "The product n³r is largest for about the same light and field as r.", "The ratio of n³r to the clamped permittivity along the field is largest for about the same light and field as r.", "The remaining notes are on the crystal's structure and ground state.", "At its size, the gap in r²SCAN is typically 20 to 40% too narrow, by our tests, and can be under half the real one."]}, "run_times": {"this_property": ["r²SCAN DFPT Raman tensors and χ⁽²⁾ with their ground state (8 atoms, 4×4×4 k-mesh, 8×8×8 k-mesh for the density and further k-points of its own for the field's response): 27 min on 16 vCPUs (AMD EPYC).", "r²SCAN DFPT Γ-point phonons, permittivity and Born charges with their ground state (8 atoms, 200 k-points, further k-points of its own for the field's response): 4.0 min on 4 vCPUs (AMD EPYC 9R45).", "Together these used 7.6 vCPU-hours."]}}